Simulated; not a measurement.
{"formula": "KAg3Mn(CN)6", "space_group": "P312", "property": "effective masses", "method": {"name": "r²SCAN without spin–orbit coupling or phonons, as the bare bands' conductivity masses, averaged over each edge's carriers at 300 K", "program": "The DFT code and BoltzTraP2 26.3.1", "known_error": "We have no test on magnets or on bands as narrow as its holes', whose masses depend strongly on the functional, and whose real carriers often hop as small polarons."}, "notes": ["A carrier's mass is the harmonic mean over directions.", "The distance to the next band is the least at one k-point, among the states within 0.1 eV of the edge.", "Spin–orbit coupling splits a degenerate valence top, and can make the holes' density-of-states mass lighter.", "The moments are held in their order, which a real crystal may have lost at 300 K. Another order, even of nearly the same energy, can halve or double a heavy mass.", "Values are capped at 50 mₑ. A heavier mass is only rough, and the interpolation's noise can make it far too light.", "The remaining notes are on the crystal's structure and ground state.", "r²SCAN can choose the wrong magnetic order, or give one to a crystal that really has none."], "caution": "The crystal's structure or ground state is in some doubt; see the notes after the results.", "structure": {"cell": {"a": 6.757, "c": 8.212}, "sites": [["K", "1a", 0, 0, 0], ["Ag", "3k", 0.8263, 0.1737, 0.5], ["Mn", "1c", "1/3", "2/3", 0], ["C", "6l", 0.3398, 0.0166, 0.2857], ["N", "6l", 0.0756, 0.4066, 0.1643]], "relaxed_in": "r²SCAN", "starting_structure": "a measured one from the Crystallography Open Database"}, "values": {"electron_mass_mₑ": 0.67, "electron_masses_by_direction_mₑ": {"in the ab plane": 0.5, "along c": 2.1}, "electron_density_of_states_mass_mₑ": 0.76, "effective_density_of_conduction_states_at_300_K_per_cm3": 1.6e+19, "distance_to_the_next_conduction_band_of_its_spin_eV": 0.0, "hole_mass_mₑ": 12, "hole_masses_by_direction_mₑ": {"in the ab plane": 8.3, "along c": "over 50"}, "hole_density_of_states_mass_mₑ": 8.9, "effective_density_of_valence_states_at_300_K_per_cm3": 6.7e+20, "distance_to_the_next_valence_band_of_its_spin_eV": 0.0}, "ground_state": {"method": "r²SCAN", "program": "dft", "energy_above_hull_meV_per_atom": 298, "magnetic_order": "antiferromagnetic"}, "notes_on_the_results": {"notes": ["Holes: 8.31 mₑ in the ab plane and 2500 along c, with a harmonic mean of 12.4. Their density-of-states mass, with all bands and valleys, is 8.92 mₑ. Two bands of one spin meet at the edge, to within 5 meV.", "The magnetic cell is twice as large as the crystal's primitive cell. That folds the bands, so the next band can be the same one, brought from another wavevector.", "The remaining notes are on the crystal's structure and ground state.", "Without a U, the gap in r²SCAN of a compound with moments on an open d shell can be several times too narrow."]}, "run_times": {"this_property": ["r²SCAN single point with band energies, 6 runs (34 atoms, 75 k-points, spin-polarised): from 27 s (bands at 1 k-point) to 6.9 min (bands at 320 k-points) on 16 vCPUs (AMD EPYC), summing to 17 min.", "BoltzTraP2, band interpolation and Boltzmann transport (34 atoms, 8 bands, 85 irreducible k-points): 3 s on 4 vCPUs (AMD EPYC).", "Together these used 4.5 vCPU-hours."]}}